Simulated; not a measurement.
{"formula": "BaHgSe2", "space_group": "Pmc2_1", "property": "relaxed structure and ground state", "method": {"name": "optB88-vdW", "program": "VASP 6.6.1", "in_general": "The crystal is relaxed with density functional theory in VASP, a plane-wave PAW code, using optB88-vdW, a nonlocal van der Waals functional, with spin. DFT starts from a learned potential's guess (PET-MAD or PET-OMat) where that lies near the starting structure, and from the starting structure too where the guess goes far. A few collinear magnetic orders are tried wherever a moment survives, and the relaxation keeps the starting symmetry unless such an order lowers it. All this is at 0 K, for perfectly ordered crystals, without zero-point energy, spin–orbit coupling or a Hubbard U. VASP gives the energies, forces and stresses, and our own optimiser moves the atoms and the cell, with the stress corrected for the finite cutoff."}, "structure": {"cell": {"a": 4.41, "b": 14.991, "c": 7.66}, "sites": [["Ba", "2a", 0, 0.1011, 0], ["Ba", "2a", 0, 0.3909, 0.3219], ["Hg", "2b", 0.5, 0.1443, 0.5075], ["Hg", "2b", 0.5, 0.3524, 0.8421], ["Se", "2a", 0, 0.229, 0.6273], ["Se", "2b", 0.5, 0.0159, 0.2745], ["Se", "2b", 0.5, 0.2591, 0.1157], ["Se", "2b", 0.5, 0.472, 0.6105]], "relaxed_in": "optB88-vdW", "starting_structure": "a measured one from the Crystallography Open Database", "before_relaxation": {"space_group": "Pmc2_1", "cell": {"a": 4.358, "b": 14.881, "c": 7.59}, "sites": [["Ba", "2a", 0, 0.1017, 0], ["Ba", "2a", 0, 0.3917, 0.322], ["Hg", "2b", 0.5, 0.1423, 0.5058], ["Hg", "2b", 0.5, 0.3504, 0.8371], ["Se", "2a", 0, 0.2247, 0.6183], ["Se", "2b", 0.5, 0.0166, 0.2766], ["Se", "2b", 0.5, 0.2608, 0.1106], ["Se", "2b", 0.5, 0.4703, 0.612]]}}, "values": {"volume_Å3_per_atom": 31.65, "density_g_per_cm3": 6.5, "formation_energy_eV_per_atom": -1.21, "band_gap_eV": 0.84, "least_direct_gap_eV": 0.88, "magnetic_order": "none"}, "measured": ["Measured at 153 K: a = 4.358 Å, b = 14.881 Å and c = 7.590 Å (Li et al., Journal of the American Chemical Society, 2016; COD 4125072). The relaxed volume is 2.9% larger. In the measured cell, the relaxed fractional coordinates put every atom within 0.09 Å of its measured place."], "notes_on_the_results": {"notes": ["Relaxed BaHgSe₂: space group Pmc2_1, 16 atoms in the primitive cell, 31.65 Å³ per atom, 6.50 g/cm³", "Neighbours: Ba1 has 7 Se (4 at 3.30, 2 at 3.36 and 1 at 3.44 Å). Ba2 has 7 Se (4 at 3.35, 1 at 3.37 and 2 at 3.42 Å). Hg1 has 4 Se (1 at 2.62, 2 at 2.71 and 1 at 3.15 Å) [HgSe₄, with angles of 83, 98, 109 and 125°; 1 more Se at 3.46 Å]. Hg2 has 5 Se (2 at 2.52, 2 at 3.32 and 1 at 3.34 Å, the nearest two 168° apart). Se1 has 4 Hg (2 at 2.71 and 2 at 3.32 Å, the nearest two 109° apart) and 2 Ba at 3.37 and 3.44 Å. Se2 and Se4 have 2 Hg (1 at 2.52 to 2.62 and 1 at 3.15 to 3.34 Å) and 4 Ba at 3.30 to 3.42 Å. Se3 has 1 Hg at 2.52 Å and 4 Ba (2 at 3.35 and 2 at 3.36 Å).", "Formation energy: −1.210 eV per atom, from bcc Ba (space group Im-3m), β-Hg (space group I4/mmm; optB88-vdW puts this form 26 meV per atom lower than α-Hg) and trigonal Se (space group P3_121).", "Magnetism: no moments survive from a start with parallel spins.", "Band gap (optB88-vdW): 0.84 eV, indirect, from a point near k = (0.05, 0, 0) to the zone-boundary point k = (0, 0.5, 0). At their nearest, the two edges' k-points lie 0.22 Å⁻¹ apart. The least direct gap is 0.88 eV, at the zone-boundary point k = (0, 0.5, 0). Here k is in the reciprocal axes of the conventional cell."]}, "run_times": {"this_calculation": ["VASP, optB88-vdW single point, 2 runs (16 atoms): 73 s (8 k-points, spin-polarised, light settings) and 2.2 min (48 k-points) on 32 vCPUs (AMD EPYC).", "The learned potential PET-OMat, finite-difference Hessian to precondition DFT's relaxation (16 atoms): 12 s on 4 vCPUs (AMD EPYC).", "VASP, optB88-vdW relaxation (16 atoms, 8 k-points, 4 steps): 5.1 min on 32 vCPUs (AMD EPYC).", "VASP, optB88-vdW single point with band energies (16 atoms, 48 k-points, bands at 93 k-points): 4.9 min on 32 vCPUs (AMD EPYC).", "Together these used 7.2 vCPU-hours."]}}